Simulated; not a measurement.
{"formula": "Mg2Zn16Ga", "space_group": "R3m", "property": "electric field gradients and quadrupole couplings", "method": {"name": "r²SCAN", "program": "dft", "known_error": "In our tests on 74 crystals, 83 quadrupole couplings of various elements lay typically 10% from the measured ones, and within 25% four times in five, though small ones can be far off."}, "notes": ["The gradients are for atoms at rest. Vzz is the tensor's principal value of largest size. A coupling is the size of eQVzz/h, for the isotope's tabulated quadrupole moment Q (Stone, IAEA, INDC(NDS)-0833, 2021). A site's number counts its element's sites in the structure's order."], "caution": "Some of these results are doubtful; see the notes after them.", "values": {"sites": {"Mg1": {"Vzz_1e21_V_per_m2": 0.61, "asymmetry": 0.0, "isotope": "25Mg", "quadrupole_coupling_size_MHz": 2.93, "highest_NQR_line_MHz": 0.879}, "Mg2": {"Vzz_1e21_V_per_m2": 0.37, "asymmetry": 0.0, "isotope": "25Mg", "quadrupole_coupling_size_MHz": 1.79, "highest_NQR_line_MHz": 0.538}, "Zn1": {"Vzz_1e21_V_per_m2": -1.88, "asymmetry": 0.0, "isotope": "67Zn", "quadrupole_coupling_size_MHz": 5.55, "highest_NQR_line_MHz": 1.67}, "Zn2": {"Vzz_1e21_V_per_m2": -1.75, "asymmetry": 0.84, "isotope": "67Zn", "quadrupole_coupling_size_MHz": 5.15, "highest_NQR_line_MHz": 1.4}, "Zn3": {"Vzz_1e21_V_per_m2": 1.45, "asymmetry": 0.7, "isotope": "67Zn", "quadrupole_coupling_size_MHz": 4.27, "highest_NQR_line_MHz": 1.19}, "Zn4": {"Vzz_1e21_V_per_m2": -1.82, "asymmetry": 0.92, "isotope": "67Zn", "quadrupole_coupling_size_MHz": 5.36, "highest_NQR_line_MHz": 1.44}, "Zn5": {"Vzz_1e21_V_per_m2": 2.86, "asymmetry": 0.63, "isotope": "67Zn", "quadrupole_coupling_size_MHz": 8.43, "highest_NQR_line_MHz": 2.37}, "Ga": {"Vzz_1e21_V_per_m2": -3.62, "asymmetry": 0.0, "Vzz_axis": "along c (towards a neighbouring Zn)", "isotope": "69Ga", "quadrupole_coupling_size_MHz": 15.0, "highest_NQR_line_MHz": 7.49}}}, "structure": {"cell": {"a": 8.868, "c": 12.871}, "sites": [["Mg", "3a", 0, 0, 0], ["Mg", "3a", 0, 0, 0.3033], ["Zn", "3a", 0, 0, 0.5483], ["Zn", "9b", 0.1641, 0.8359, 0.1373], ["Zn", "9b", 0.1649, 0.8351, 0.4796], ["Zn", "9b", 0.1713, 0.8287, 0.8229], ["Zn", "18c", 0.0003, 0.3137, 0.6462], ["Ga", "3a", 0, 0, 0.7494]], "relaxed_in": "r²SCAN", "starting_structure": "a calculated one from the Alexandria database"}, "ground_state": {"method": "r²SCAN", "program": "dft", "energy_above_hull_meV_per_atom": 43, "magnetic_order": "none"}, "notes_on_the_results": {"notes": ["By Löwdin's projections, Ga's p orbital along the axis of Vzz holds 1.23 electrons, and the two across it 1.14 each on average. These counts move charge from anions to cations, so they compare only between sites with like neighbours, and to about 0.03 electron. In our tests an imbalance of under 0.2 electron followed the gradient poorly.", "At Mg1, Mg2, Zn1, Zn2, Zn3, Zn4 and Zn5, a coarser mesh of k-points may change the gradient by up to a quarter, or by 0.04 × 10²¹ V/m² where it is small.", "Where the asymmetry is near 1, Vzz's sign and axis say little."]}, "run_times": {"this_property": ["r²SCAN single point with electric field gradients, 2 runs (19 atoms): 49 s (400 k-points) and 85 s (686 k-points) on 16 vCPUs (Intel Xeon).", "r²SCAN single point (19 atoms, 400 k-points): 92 s on 16 vCPUs (Intel Xeon).", "Together these used 60 vCPU-minutes."]}}